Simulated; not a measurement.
{"formula": "RbTbO2", "space_group": "R-3m", "property": "electric field gradients and quadrupole couplings", "method": {"name": "r²SCAN", "program": "our DFT code", "known_error": "In our tests on 74 crystals, 83 quadrupole couplings of various elements lay typically 10% from the measured ones, and within 25% four times in five, though small ones can be far off."}, "notes": ["The gradients are for atoms at rest. Vzz is the tensor's principal value of largest size. A coupling is the size of eQVzz/h, for the isotope's tabulated quadrupole moment Q (Stone, IAEA, INDC(NDS)-0833, 2021).", "Any hyperfine field from the 4f moments of Tb is left out.", "The remaining notes are on the crystal's structure and ground state.", "Tb is calculated as trivalent, with its 4f electrons held in the core, so their moment and levels are left out. Its PAW file is pslibrary's, regenerated with an added f projector that was set by agreement with VASP.", "Tb's filled 4f level can really lie above the anions' bands, and narrow the gap greatly.", "The gap in r²SCAN is usually too narrow, unless a real 4f level lies inside it."], "structure": {"cell": {"a": 3.502, "c": 19.548}, "sites": [["Rb", "3a", 0, 0, 0], ["Tb", "3b", 0, 0, 0.5], ["O", "6c", 0, 0, 0.2256]], "relaxed_in": "r²SCAN", "starting_structure": "a calculated one, made by putting other elements into a structure from the Materials Project or the Crystallography Open Database and relaxing it with the learned potential PET-OMat"}, "values": {"sites": {"Rb": {"Vzz_1e21_V_per_m2": -12.4, "asymmetry": 0.0, "Vzz_axis": "along c", "isotope": "87Rb", "quadrupole_coupling_size_MHz": 39.9, "highest_NQR_line_MHz": 19.9}, "Tb": {"Vzz_1e21_V_per_m2": null}, "O": {"Vzz_1e21_V_per_m2": 0.28, "asymmetry": 0.0, "isotope": "17O", "quadrupole_coupling_size_MHz": 0.17, "highest_NQR_line_MHz": 0.051}}}, "ground_state": {"method": "r²SCAN", "program": "our DFT code", "energy_above_hull_meV_per_atom": 0, "magnetic_order_without_4f_moments": "none"}, "notes_on_the_results": {"notes": ["In 10²¹ V/m², Vzz comes out as +18.3 (asymmetry 0.00) at Tb. That isn't given as a value, since the 4f electrons are frozen as a round shell, which leaves out their own gradient."]}, "run_times": {"this_property": ["Our DFT code, r²SCAN single point with electric field gradients (4 atoms, 578 k-points): 5 s on 4 vCPUs (Intel Xeon)."]}}